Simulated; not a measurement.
{"formula": "PdAuF5", "space_group": "P-1", "property": "magnetic ordering temperature, exchange couplings and magnons", "method": {"name": "r²SCAN fit to collinear orders' energies, with a classical Monte Carlo", "program": "The DFT code and UppASD 6.0.2", "known_error": "On insulators in our tests, it came within a quarter of the measured ordering temperature for 8 of 17, and was mostly too high."}, "notes": ["These values belong to the calculated collinear order, which may well not be the real one, and another order would have others.", "The couplings are from the energies of collinear orders, with the relaxed crystal held. 34 runs were made, in cells of up to 28 atoms. The k-meshes have 48 to 120 points.", "The model leaves out anisotropy, which can hold a collinear order against a small gain.", "The Curie–Weiss temperature is much rougher than an ordering temperature, and can have the wrong sign where couplings compete.", "A coupling's neighbours are the number of such pairs that an atom of its first site has, on average.", "With the same couplings, quantum spins S would have mean-field and Curie–Weiss temperatures (S + 1)/S times as large as these classical ones.", "The values leave out spin–orbit coupling.", "The remaining notes are on the crystal's structure and ground state.", "r²SCAN can choose the wrong magnetic order, or give one to a crystal that really has none."], "caution": "Some of these results are doubtful; see the notes after them.", "values": {"neel_temperature_K": null, "mean_field_temperature_K": null, "curie_weiss_temperature_K": -574, "model_keeps_the_order": false, "magnon_bandwidth_meV": null, "mean_spins_with_what_they_induce_μB": {"Pd": 1.9}, "chief_couplings": [{"pair": "Pd–Pd", "distance_Å": 4.15, "neighbours": 2, "spins": "opposed", "J_meV": -65.3}, {"pair": "Pd–Pd", "distance_Å": 5.02, "neighbours": 2, "spins": "parallel", "J_meV": -1.2}, {"pair": "Pd–Pd", "distance_Å": 5.25, "neighbours": 2, "spins": "opposed", "J_meV": -0.8}, {"pair": "Pd–Pd", "distance_Å": 6.26, "neighbours": 2, "spins": "opposed", "J_meV": -0.37}, {"pair": "Pd–Pd", "distance_Å": 6.94, "neighbours": 2, "spins": "opposed", "J_meV": -0.49}, {"pair": "Pd–Pd", "distance_Å": 7.41, "neighbours": 2, "spins": "parallel", "J_meV": 0.9}, {"pair": "Pd–Pd", "distance_Å": 7.59, "neighbours": 2, "spins": "parallel", "J_meV": -0.9}, {"pair": "Pd–Pd", "distance_Å": 8.3, "neighbours": 2, "spins": "parallel", "J_meV": -5.4}, {"pair": "Pd–Pd", "distance_Å": 8.3, "neighbours": 2, "spins": "opposed", "J_meV": -0.6}]}, "structure": {"cell": {"a": 4.147, "b": 5.016, "c": 5.571, "alpha": 91.38, "beta": 101.3, "gamma": 110.84}, "sites": [["Pd", "1a", 0, 0, 0], ["Au", "1g", 0, 0.5, 0.5], ["F", "1d", 0.5, 0, 0], ["F", "2i", 0.1455, 0.3907, 0.8242], ["F", "2i", 0.2005, 0.249, 0.3603]], "relaxed_in": "r²SCAN", "starting_structure": "a calculated one, made by putting other elements into a structure from the Materials Project or the Crystallography Open Database and relaxing it with the learned potential PET-OMat"}, "ground_state": {"method": "r²SCAN", "program": "dft", "energy_above_hull_meV_per_atom": 27, "magnetic_order": "antiferromagnetic"}, "notes_on_the_results": {"notes": ["They are fitted to E = −Σ J e·e over pairs of unit vectors, so a positive J favours parallel spins. There are 13 couplings, out to 8.3 Å, which take in those of longer bonds. Of the couplings, 4 are too small to tell from none, and taken as none. The fit misses the energies by 0.37 meV per spin, where those energies span 140 meV per spin.", "All of one atom's couplings add up to: Pd +122 meV. In such a sum each counts as positive where it favours this order. In the model, parallel spins lie 135 meV per spin above this order, with the structure held.", "Cooled in UppASD, the model ends in a spiral or canted state, 0.91 meV per spin below this order. That gain is 1.5% of the cooled state's energy. In that state the Pd–Pd pairs at 5.02 Å that are parallel in this order have a mean cosine of −0.22, and the Pd–Pd pairs at 7.59 Å that are parallel in this order have a mean cosine of −0.97.", "In a classical Monte Carlo (UppASD) the cooled state orders at 95 K, against 478 K in mean field. Since that state isn't the collinear order that was calculated, neither of its temperatures is given as a value.", "The remaining notes are on the crystal's structure and ground state.", "Without a U, the gap in r²SCAN of a compound with moments on an open d shell can be several times too narrow."]}, "run_times": {"this_property": ["r²SCAN single point, 34 runs (spin-polarised): from 9 s (14 atoms, 96 k-points) to 55 s (28 atoms, 60 k-points) on 16 vCPUs (AMD EPYC), summing to 12 min.", "UppASD, classical Heisenberg Monte Carlo temperature scan with the model's ground state (2 spins and 18 couplings per cell, supercells of some thousands of spins): 77 s on 16 vCPUs (AMD EPYC).", "Together these used 3.4 vCPU-hours."]}}